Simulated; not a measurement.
{"material": "amorphous Hf₀.₈Er₀.₂O₁.₉ on GaN", "family": "amorphous insulators on GaN and silicon carbide", "design": {"channel": "GaN", "host": "Hf", "guest": "Er", "share": 0.2, "nitrogen": 0}, "what": "one periodic stack of amorphous Hf₀.₈Er₀.₂O₁.₉ and GaN(0001), with two interfaces", "formula": "Er8Ga120Hf32H18N120O85", "method": "Quenched from the melt with the learned potential PET-MAD, and partly relaxed in r²SCAN (our DFT code) with the channel's inner planes held. The barriers use this stack's line-up, HSE06 edges for the channel, and dielectric-dependent PBE0 edges for the vibrating glass. The channel is two mirrored halves, whose backs are capped with hydrogen and face each other across a gap.", "check_against_measurements": {"summary": "Barriers for holes were compared with 18 photoemission values from three groups, mostly of simple oxides on GaN. A change of insulator within one group's values was 0.63 eV off, against 1.03 eV for predicting no change, but among the metal oxides alone it was hardly better than predicting no change. Barriers for electrons failed the same check (1.6 eV off, no better than no change), and oxynitrides, the interface's own dipole and the other properties are unchecked.", "properties": {"barrier for holes": {"bar": "missed, with an error in a change of 0.63 eV, where 0.5 was allowed and predicting no change gives 1.03", "least_change_taken_as_resolved": "0.65 eV"}}, "failed": {"barrier for electrons": "an error in a change of 1.63 eV, against a bar of 0.50 and 1.60 for predicting no change"}}, "known_limit": "Against 12 measured cases on GaN and SiC, ten of this method's conduction edges were within about 0.8 eV, as often high as low. MgO's was about 3 eV too low, and that of an oxide of Al and Ti 1.5 eV too high. So a change in the barrier for electrons between insulators was no better than predicting none. Where our DFT code holds a lanthanide's 4f shell in the core, it uses pslibrary's PAW files with an added f projector. That projector was set by agreement with VASP, so a repeat in VASP isn't wholly independent.", "caveats": ["The learned potential treated Er as Y. DFT has Er with its 4f shell in the core, so the edges leave out any 4f levels.", "By our own rule, a cell is partly crystallised if its cations' strongest Bragg peak is over half a perfect crystal's. Glassy ones have 0.15 to 0.4 of it, and some lie between.", "The hybrid's gaps of these glasses can miss those of real films by about 2 eV either way. Silica's is 9.9 eV against a measured 8.9 (Afanas'ev and Stesmans, 2000), and MgO's barriers on GaN are 2.3 eV for holes and 0.1 for electrons, against a measured 1.2 and 2.8 (Supardan and colleagues, 2019)."], "against_photoemission": "This very pair wasn't compared. In the check's HfO₂ on GaN, the barrier for holes is 0.31 eV above the median of 2 series of measurements (whose values span 1.3 eV). This design may miss by another amount.", "quench_ps": 13.8, "partly_crystallised": false, "strongest_bragg_peak_of_the_cations": 0.269, "barriers_ev": {"electrons": 1.853, "holes": 1.226}, "r2scan_gap_at_one_k_point_ev": 2.251, "largest_force_left_ev_angstrom": 0.029, "structure_from_learned_potential": {"lattice_angstrom": [[9.567, 5.524, 0.0], [-9.567, 5.524, 0.0], [0.0, 0.0, 46.553]], "sites_fractional": [["Ga", 0.0103, 0.5052, 0.6056], ["Ga", 0.1737, 0.8365, 0.6011], ["Ga", 0.0102, 0.006, 0.6044], ["Ga", 0.1712, 0.3341, 0.604], ["Ga", 0.3463, 0.6705, 0.6031], ["Ga", 0.3417, 0.168, 0.6041], ["Ga", 0.5053, 0.4986, 0.6026], ["Ga", 0.6788, 0.8384, 0.6004], ["Ga", 0.5035, 0.0023, 0.6015], ["Ga", 0.6749, 0.3323, 0.5995], ["Ga", 0.8331, 0.663, 0.6024], ["Ga", 0.8348, 0.165, 0.6025], ["N", 0.177, 0.6692, 0.5895], ["N", 0.3379, 0.0032, 0.588], ["N", 0.1755, 0.1704, 0.5895], ["N", 0.3384, 0.4994, 0.5895], ["N", 0.5088, 0.8377, 0.5888], ["N", 0.5059, 0.3337, 0.5889], ["N", 0.6695, 0.6651, 0.5881], ["N", 0.8452, 0.0051, 0.5883], ["N", 0.6706, 0.1647, 0.5873], ["N", 0.8434, 0.5017, 0.5888], ["N", 0.0016, 0.8338, 0.5903], ["N", 0.0039, 0.3353, 0.5908], ["Ga", 0.1677, 0.6663, 0.5474], ["Ga", 0.334, 0.0011, 0.5466], ["Ga", 0.1678, 0.1672, 0.5476], ["Ga", 0.3337, 0.4996, 0.5473], ["Ga", 0.5006, 0.8337, 0.5468], ["Ga", 0.4998, 0.333, 0.5469], ["Ga", 0.6668, 0.6658, 0.5465], ["Ga", 0.8356, 0.0013, 0.5468], ["Ga", 0.6672, 0.1658, 0.5461], ["Ga", 0.8357, 0.5007, 0.5469], ["Ga", 0.9998, 0.8339, 0.5475], ["Ga", 0.0007, 0.3341, 0.5479], ["N", 0.0, 0.5, 0.5332], ["N", 0.1667, 0.8333, 0.5332], ["N", 0.0, 0.0, 0.5332], ["N", 0.1667, 0.3333, 0.5332], ["N", 0.3333, 0.6667, 0.5332], ["N", 0.3333, 0.1667, 0.5332], ["N", 0.5, 0.5, 0.5332], ["N", 0.6667, 0.8333, 0.5332], ["N", 0.5, 0.0, 0.5332], ["N", 0.6667, 0.3333, 0.5332], ["N", 0.8333, 0.6667, 0.5332], ["N", 0.8333, 0.1667, 0.5332], ["Ga", 0.0, 0.5, 0.4911], ["Ga", 0.1667, 0.8333, 0.4911], ["Ga", 0.0, 0.0, 0.4911], ["Ga", 0.1667, 0.3333, 0.4911], ["Ga", 0.3333, 0.6667, 0.4911], ["Ga", 0.3333, 0.1667, 0.4911], ["Ga", 0.5, 0.5, 0.4911], ["Ga", 0.6667, 0.8333, 0.4911], ["Ga", 0.5, 0.0, 0.4911], ["Ga", 0.6667, 0.3333, 0.4911], ["Ga", 0.8333, 0.6667, 0.4911], ["Ga", 0.8333, 0.1667, 0.4911], ["N", 0.1667, 0.6667, 0.4774], ["N", 0.3333, 1.0, 0.4774], ["N", 0.1667, 0.1667, 0.4774], ["N", 0.3333, 0.5, 0.4774], ["N", 0.5, 0.8333, 0.4774], ["N", 0.5, 0.3333, 0.4774], ["N", 0.6667, 0.6667, 0.4774], ["N", 0.8333, 1.0, 0.4774], ["N", 0.6667, 0.1667, 0.4774], ["N", 0.8333, 0.5, 0.4774], ["N", 0.0, 0.8333, 0.4774], ["N", 1.0, 0.3333, 0.4774], ["Ga", 0.1667, 0.6667, 0.4353], ["Ga", 0.3333, 1.0, 0.4353], ["Ga", 0.1667, 0.1667, 0.4353], ["Ga", 0.3333, 0.5, 0.4353], ["Ga", 0.5, 0.8333, 0.4353], ["Ga", 0.5, 0.3333, 0.4353], ["Ga", 0.6667, 0.6667, 0.4353], ["Ga", 0.8333, 1.0, 0.4353], ["Ga", 0.6667, 0.1667, 0.4353], ["Ga", 0.8333, 0.5, 0.4353], ["Ga", 0.0, 0.8333, 0.4353], ["Ga", 1.0, 0.3333, 0.4353], ["N", 0.0, 0.5, 0.4216], ["N", 0.1667, 0.8333, 0.4216], ["N", 0.0, 0.0, 0.4216], ["N", 0.1667, 0.3333, 0.4216], ["N", 0.3333, 0.6667, 0.4216], ["N", 0.3333, 0.1667, 0.4216], ["N", 0.5, 0.5, 0.4216], ["N", 0.6667, 0.8333, 0.4216], ["N", 0.5, 0.0, 0.4216], ["N", 0.6667, 0.3333, 0.4216], ["N", 0.8333, 0.6667, 0.4216], ["N", 0.8333, 0.1667, 0.4216], ["Ga", 0.0, 0.5, 0.3795], ["Ga", 0.1667, 0.8333, 0.3795], ["Ga", 0.0, 0.0, 0.3795], ["Ga", 0.1667, 0.3333, 0.3795], ["Ga", 0.3333, 0.6667, 0.3795], ["Ga", 0.3333, 0.1667, 0.3795], ["Ga", 0.5, 0.5, 0.3795], ["Ga", 0.6667, 0.8333, 0.3795], ["Ga", 0.5, 0.0, 0.3795], ["Ga", 0.6667, 0.3333, 0.3795], ["Ga", 0.8333, 0.6667, 0.3795], ["Ga", 0.8333, 0.1667, 0.3795], ["N", 0.1667, 0.6667, 0.3658], ["N", 0.3333, 1.0, 0.3658], ["N", 0.1667, 0.1667, 0.3658], ["N", 0.3333, 0.5, 0.3658], ["N", 0.5, 0.8333, 0.3658], ["N", 0.5, 0.3333, 0.3658], ["N", 0.6667, 0.6667, 0.3658], ["N", 0.8333, 1.0, 0.3658], ["N", 0.6667, 0.1667, 0.3658], ["N", 0.8333, 0.5, 0.3658], ["N", 0.0, 0.8333, 0.3658], ["N", 1.0, 0.3333, 0.3658], ["H", 0.3333, 1.0, 0.3439], ["H", 0.1667, 0.1667, 0.3439], ["H", 0.3333, 0.5, 0.3439], ["H", 0.5, 0.8333, 0.3439], ["H", 0.6667, 0.6667, 0.3439], ["H", 0.6667, 0.1667, 0.3439], ["H", 0.8333, 0.5, 0.3439], ["H", 0.0, 0.8333, 0.3439], ["H", 1.0, 0.3333, 0.3439], ["Ga", 0.993, 0.4965, 0.0008], ["Ga", 0.1615, 0.8353, 0.0013], ["Ga", 0.9946, 0.0001, 0.0012], ["Ga", 0.1606, 0.3309, 0.9995], ["Ga", 0.3246, 0.6635, 0.0011], ["Ga", 0.3274, 0.1635, 0.9985], ["Ga", 0.4946, 0.4983, 0.9981], ["Ga", 0.6602, 0.8306, 0.0005], ["Ga", 0.4995, 0.0018, 0.0017], ["Ga", 0.6596, 0.333, 0.0013], ["Ga", 0.8299, 0.6678, 0.9998], ["Ga", 0.8277, 0.1674, 0.0017], ["N", 0.1594, 0.6656, 0.0136], ["N", 0.3308, 0.0011, 0.0137], ["N", 0.1645, 0.1671, 0.0137], ["N", 0.3284, 0.4978, 0.0126], ["N", 0.4928, 0.8291, 0.0145], ["N", 0.4916, 0.3315, 0.013], ["N", 0.6597, 0.6629, 0.0137], ["N", 0.8264, 0.9986, 0.0137], ["N", 0.6638, 0.1695, 0.0151], ["N", 0.8281, 0.4999, 0.0139], ["N", 0.9944, 0.834, 0.0146], ["N", 0.9977, 0.3333, 0.0145], ["Ga", 0.1658, 0.6665, 0.0559], ["Ga", 0.3332, 0.0008, 0.0558], ["Ga", 0.1672, 0.1671, 0.0556], ["Ga", 0.3332, 0.4995, 0.0553], ["Ga", 0.4993, 0.8326, 0.0561], ["Ga", 0.4984, 0.3332, 0.0554], ["Ga", 0.6656, 0.6657, 0.0555], ["Ga", 0.8324, 0.9995, 0.0559], ["Ga", 0.6666, 0.1673, 0.0565], ["Ga", 0.8328, 0.5003, 0.0558], ["Ga", 0.9989, 0.8332, 0.0561], ["Ga", 0.0004, 0.3336, 0.0561], ["N", 0.0, 0.5, 0.0695], ["N", 0.1667, 0.8333, 0.0695], ["N", 0.0, 0.0, 0.0695], ["N", 0.1667, 0.3333, 0.0695], ["N", 0.3333, 0.6667, 0.0695], ["N", 0.3333, 0.1667, 0.0695], ["N", 0.5, 0.5, 0.0695], ["N", 0.6667, 0.8333, 0.0695], ["N", 0.5, 0.0, 0.0695], ["N", 0.6667, 0.3333, 0.0695], ["N", 0.8333, 0.6667, 0.0695], ["N", 0.8333, 0.1667, 0.0695], ["Ga", 0.0, 0.5, 0.1116], ["Ga", 0.1667, 0.8333, 0.1116], ["Ga", 0.0, 0.0, 0.1116], ["Ga", 0.1667, 0.3333, 0.1116], ["Ga", 0.3333, 0.6667, 0.1116], ["Ga", 0.3333, 0.1667, 0.1116], ["Ga", 0.5, 0.5, 0.1116], ["Ga", 0.6667, 0.8333, 0.1116], ["Ga", 0.5, 0.0, 0.1116], ["Ga", 0.6667, 0.3333, 0.1116], ["Ga", 0.8333, 0.6667, 0.1116], ["Ga", 0.8333, 0.1667, 0.1116], ["N", 0.1667, 0.6667, 0.1253], ["N", 0.3333, 1.0, 0.1253], ["N", 0.1667, 0.1667, 0.1253], ["N", 0.3333, 0.5, 0.1253], ["N", 0.5, 0.8333, 0.1253], ["N", 0.5, 0.3333, 0.1253], ["N", 0.6667, 0.6667, 0.1253], ["N", 0.8333, 1.0, 0.1253], ["N", 0.6667, 0.1667, 0.1253], ["N", 0.8333, 0.5, 0.1253], ["N", 0.0, 0.8333, 0.1253], ["N", 1.0, 0.3333, 0.1253], ["Ga", 0.1667, 0.6667, 0.1674], ["Ga", 0.3333, 1.0, 0.1674], ["Ga", 0.1667, 0.1667, 0.1674], ["Ga", 0.3333, 0.5, 0.1674], ["Ga", 0.5, 0.8333, 0.1674], ["Ga", 0.5, 0.3333, 0.1674], ["Ga", 0.6667, 0.6667, 0.1674], ["Ga", 0.8333, 1.0, 0.1674], ["Ga", 0.6667, 0.1667, 0.1674], ["Ga", 0.8333, 0.5, 0.1674], ["Ga", 0.0, 0.8333, 0.1674], ["Ga", 1.0, 0.3333, 0.1674], ["N", 0.0, 0.5, 0.1811], ["N", 0.1667, 0.8333, 0.1811], ["N", 0.0, 0.0, 0.1811], ["N", 0.1667, 0.3333, 0.1811], ["N", 0.3333, 0.6667, 0.1811], ["N", 0.3333, 0.1667, 0.1811], ["N", 0.5, 0.5, 0.1811], ["N", 0.6667, 0.8333, 0.1811], ["N", 0.5, 0.0, 0.1811], ["N", 0.6667, 0.3333, 0.1811], ["N", 0.8333, 0.6667, 0.1811], ["N", 0.8333, 0.1667, 0.1811], ["Ga", 0.0, 0.5, 0.2232], ["Ga", 0.1667, 0.8333, 0.2232], ["Ga", 0.0, 0.0, 0.2232], ["Ga", 0.1667, 0.3333, 0.2232], ["Ga", 0.3333, 0.6667, 0.2232], ["Ga", 0.3333, 0.1667, 0.2232], ["Ga", 0.5, 0.5, 0.2232], ["Ga", 0.6667, 0.8333, 0.2232], ["Ga", 0.5, 0.0, 0.2232], ["Ga", 0.6667, 0.3333, 0.2232], ["Ga", 0.8333, 0.6667, 0.2232], ["Ga", 0.8333, 0.1667, 0.2232], ["N", 0.1667, 0.6667, 0.2369], ["N", 0.3333, 1.0, 0.2369], ["N", 0.1667, 0.1667, 0.2369], ["N", 0.3333, 0.5, 0.2369], ["N", 0.5, 0.8333, 0.2369], ["N", 0.5, 0.3333, 0.2369], ["N", 0.6667, 0.6667, 0.2369], ["N", 0.8333, 1.0, 0.2369], ["N", 0.6667, 0.1667, 0.2369], ["N", 0.8333, 0.5, 0.2369], ["N", 0.0, 0.8333, 0.2369], ["N", 1.0, 0.3333, 0.2369], ["H", 0.3333, 1.0, 0.2588], ["H", 0.1667, 0.1667, 0.2588], ["H", 0.3333, 0.5, 0.2588], ["H", 0.5, 0.8333, 0.2588], ["H", 0.6667, 0.6667, 0.2588], ["H", 0.6667, 0.1667, 0.2588], ["H", 0.8333, 0.5, 0.2588], ["H", 0.0, 0.8333, 0.2588], ["H", 1.0, 0.3333, 0.2588], ["O", 0.1827, 0.8516, 0.6406], ["Hf", 0.4497, 0.5103, 0.7245], ["O", 0.8613, 0.2368, 0.9101], ["O", 0.3645, 0.7618, 0.8184], ["O", 0.8412, 0.1945, 0.9624], ["O", 0.4957, 0.318, 0.8042], ["Er", 0.8628, 0.022, 0.6717], ["O", 0.3382, 0.8641, 0.9183], ["O", 0.7974, 0.3662, 0.8606], ["O", 0.0077, 0.0283, 0.9619], ["Er", 0.9597, 0.471, 0.7947], ["Hf", 0.1545, 0.675, 0.7369], ["O", 0.3085, 0.6629, 0.9599], ["O", 0.1593, 0.5862, 0.7741], ["O", 0.9441, 0.8009, 0.7074], ["Hf", 0.8068, 0.9122, 0.7691], ["Hf", 0.5618, 0.689, 0.6634], ["O", 0.5719, 0.44, 0.7437], ["Er", 0.301, 0.4829, 0.9262], ["O", 0.6275, 0.9156, 0.7925], ["Hf", 0.7582, 0.5154, 0.8764], ["O", 0.56, 0.7052, 0.7456], ["O", 0.229, 0.8388, 0.8615], ["O", 0.3882, 0.6702, 0.6422], ["O", 0.5323, 0.5839, 0.8027], ["O", 0.0459, 0.5381, 0.6448], ["O", 0.0347, 0.0412, 0.6441], ["O", 0.2475, 0.0535, 0.8932], ["O", 0.7799, 0.4968, 0.8093], ["O", 0.21, 0.7543, 0.692], ["Hf", 0.8006, 0.633, 0.7275], ["O", 0.4886, 0.4893, 0.9571], ["O", 0.3464, 0.1696, 0.644], ["O", 0.7945, 0.718, 0.7657], ["O", 0.5286, 0.0972, 0.8512], ["O", 0.1154, 0.3257, 0.9031], ["O", 0.5338, 0.1794, 0.9107], ["Hf", 0.2681, 0.6689, 0.8571], ["O", 0.8478, 0.8583, 0.8113], ["Hf", 0.834, 0.3572, 0.7198], ["Hf", 0.9825, 0.384, 0.8766], ["O", 0.0558, 0.1251, 0.6999], ["O", 0.4024, 0.5837, 0.8586], ["O", 0.3641, 0.7814, 0.7439], ["Er", 0.3911, 0.6579, 0.7792], ["O", 0.5285, 0.9964, 0.9638], ["Hf", 0.8969, 0.0432, 0.8333], ["O", 0.6775, 0.8525, 0.6916], ["O", 0.9875, 0.2182, 0.8574], ["O", 0.9147, 0.6801, 0.8561], ["Hf", 0.7284, 0.1363, 0.7749], ["Hf", 0.5334, 0.9422, 0.8267], ["O", 0.8206, 0.6802, 0.961], ["Hf", 0.6576, 0.1572, 0.667], ["Hf", 0.5964, 0.7511, 0.874], ["Hf", 0.6382, 0.2789, 0.8274], ["O", 0.4193, 0.6501, 0.6971], ["O", 0.7019, 0.9358, 0.8492], ["Hf", 0.5416, 0.8542, 0.7202], ["O", 0.6456, 0.3272, 0.9611], ["Er", 0.2066, 0.5242, 0.6713], ["O", 0.716, 0.9976, 0.7425], ["O", 0.3189, 0.1544, 0.9573], ["Hf", 0.3291, 0.9461, 0.6709], ["Hf", 0.1377, 0.9906, 0.9364], ["O", 0.5081, 0.9913, 0.6948], ["Hf", 0.6746, 0.6699, 0.9363], ["Hf", 0.0638, 0.8578, 0.8701], ["Hf", 0.4919, 0.2547, 0.7634], ["Hf", 0.4697, 0.8289, 0.9419], ["Hf", 0.6712, 0.4585, 0.6656], ["O", 0.9153, 0.2985, 0.7553], ["O", 0.3462, 0.3262, 0.9062], ["O", 0.8191, 0.625, 0.642], ["O", 0.4944, 0.6886, 0.9141], ["O", 0.1462, 0.8459, 0.9622], ["O", 0.8981, 0.4941, 0.9071], ["O", 0.0859, 0.5133, 0.8407], ["O", 0.7094, 0.8361, 0.6391], ["O", 0.6572, 0.6264, 0.8515], ["O", 0.6638, 0.246, 0.7487], ["Er", 0.0986, 0.2899, 0.7342], ["O", 0.1816, 0.3399, 0.6443], ["O", 0.5455, 0.1049, 0.7962], ["O", 0.6472, 0.492, 0.9134], ["O", 0.0384, 0.8103, 0.9114], ["O", 0.2681, 0.2953, 0.8432], ["O", 0.8451, 0.5261, 0.6941], ["O", 0.049, 0.0157, 0.8523], ["O", 0.7515, 0.7791, 0.9004], ["O", 0.9935, 0.0253, 0.7518], ["O", 0.2394, 0.0378, 0.6917], ["O", 0.0725, 0.4679, 0.7127], ["Hf", 0.2083, 0.1958, 0.6678], ["O", 0.0326, 0.064, 0.9103], ["Hf", 0.4067, 0.0087, 0.8868], ["O", 0.9737, 0.4875, 0.9607], ["Hf", 0.9874, 0.1849, 0.9355], ["O", 0.6799, 0.3172, 0.6391], ["O", 0.5332, 0.5062, 0.6433], ["O", 0.1728, 0.5744, 0.8961], ["O", 0.6352, 0.8066, 0.9609], ["O", 0.7963, 0.1331, 0.6414], ["Hf", 0.4841, 0.3053, 0.9312], ["Er", 0.1019, 0.6704, 0.9308], ["Er", 0.0091, 0.6997, 0.6674], ["O", 0.3007, 0.4496, 0.7541], ["O", 0.636, 0.2938, 0.6926], ["O", 0.6327, 0.5821, 0.6953], ["O", 0.9098, 0.547, 0.7468], ["O", 0.4919, 0.0145, 0.6412], ["O", 0.1487, 0.3307, 0.9593], ["O", 0.3032, 0.1461, 0.7484], ["Hf", 0.1697, 0.2016, 0.8785], ["O", 0.4678, 0.8499, 0.8707], ["O", 0.2921, 0.3667, 0.6977], ["Hf", 0.4562, 0.4434, 0.8363], ["O", 0.8201, 0.2002, 0.6951], ["Hf", 0.8085, 0.3401, 0.9386], ["Hf", 0.1254, 0.9865, 0.7294], ["Hf", 0.7375, 0.6508, 0.8083], ["O", 0.1331, 0.8334, 0.7484], ["O", 0.5695, 0.3723, 0.8576], ["O", 0.8013, 0.264, 0.8101], ["O", 0.8889, 0.0976, 0.7933]]}, "structure_after_r2scan": {"lattice_angstrom": [[9.567, 5.524, 0.0], [-9.567, 5.524, 0.0], [0.0, 0.0, 46.553]], "sites_fractional": [["Ga", 0.0098, 0.5041, 0.6057], ["Ga", 0.1727, 0.8358, 0.6015], ["Ga", 0.0083, 0.0054, 0.6042], ["Ga", 0.17, 0.3334, 0.604], ["Ga", 0.3451, 0.669, 0.6034], ["Ga", 0.3403, 0.1694, 0.6034], ["Ga", 0.5051, 0.498, 0.6025], ["Ga", 0.6774, 0.8376, 0.6008], ["Ga", 0.5013, 0.0013, 0.6017], ["Ga", 0.6739, 0.3312, 0.5996], ["Ga", 0.8329, 0.6623, 0.6026], ["Ga", 0.8331, 0.1632, 0.6028], ["N", 0.1764, 0.6687, 0.5896], ["N", 0.3364, 0.0028, 0.5882], ["N", 0.1732, 0.1698, 0.5892], ["N", 0.3379, 0.4987, 0.5895], ["N", 0.5075, 0.8369, 0.589], ["N", 0.5065, 0.3342, 0.5885], ["N", 0.6696, 0.6651, 0.5883], ["N", 0.8434, 0.0038, 0.5883], ["N", 0.669, 0.1631, 0.5875], ["N", 0.8429, 0.5008, 0.5889], ["N", 0.0012, 0.8333, 0.5903], ["N", 0.0023, 0.3339, 0.5908], ["Ga", 0.1678, 0.6663, 0.5475], ["Ga", 0.3338, 0.001, 0.5467], ["Ga", 0.1674, 0.1672, 0.5475], ["Ga", 0.3336, 0.4995, 0.5474], ["Ga", 0.5005, 0.8337, 0.547], ["Ga", 0.5001, 0.3333, 0.5468], ["Ga", 0.6669, 0.666, 0.5467], ["Ga", 0.8354, 0.0011, 0.5469], ["Ga", 0.6669, 0.1656, 0.5463], ["Ga", 0.8357, 0.5007, 0.5471], ["Ga", 0.9997, 0.8338, 0.5476], ["Ga", 0.0004, 0.3339, 0.5481], ["N", 0.0, 0.5, 0.5332], ["N", 0.1667, 0.8333, 0.5332], ["N", 0.0, 0.0, 0.5332], ["N", 0.1667, 0.3333, 0.5332], ["N", 0.3333, 0.6667, 0.5332], ["N", 0.3333, 0.1667, 0.5332], ["N", 0.5, 0.5, 0.5332], ["N", 0.6667, 0.8333, 0.5332], ["N", 0.5, 0.0, 0.5332], ["N", 0.6667, 0.3333, 0.5332], ["N", 0.8333, 0.6667, 0.5332], ["N", 0.8333, 0.1667, 0.5332], ["Ga", 0.0, 0.5, 0.4911], ["Ga", 0.1667, 0.8333, 0.4911], ["Ga", 0.0, 0.0, 0.4911], ["Ga", 0.1667, 0.3333, 0.4911], ["Ga", 0.3333, 0.6667, 0.4911], ["Ga", 0.3333, 0.1667, 0.4911], ["Ga", 0.5, 0.5, 0.4911], ["Ga", 0.6667, 0.8333, 0.4911], ["Ga", 0.5, 0.0, 0.4911], ["Ga", 0.6667, 0.3333, 0.4911], ["Ga", 0.8333, 0.6667, 0.4911], ["Ga", 0.8333, 0.1667, 0.4911], ["N", 0.1667, 0.6667, 0.4774], ["N", 0.3333, 1.0, 0.4774], ["N", 0.1667, 0.1667, 0.4774], ["N", 0.3333, 0.5, 0.4774], ["N", 0.5, 0.8333, 0.4774], ["N", 0.5, 0.3333, 0.4774], ["N", 0.6667, 0.6667, 0.4774], ["N", 0.8333, 1.0, 0.4774], ["N", 0.6667, 0.1667, 0.4774], ["N", 0.8333, 0.5, 0.4774], ["N", 0.0, 0.8333, 0.4774], ["N", 1.0, 0.3333, 0.4774], ["Ga", 0.1667, 0.6667, 0.4353], ["Ga", 0.3333, 1.0, 0.4353], ["Ga", 0.1667, 0.1667, 0.4353], ["Ga", 0.3333, 0.5, 0.4353], ["Ga", 0.5, 0.8333, 0.4353], ["Ga", 0.5, 0.3333, 0.4353], ["Ga", 0.6667, 0.6667, 0.4353], ["Ga", 0.8333, 1.0, 0.4353], ["Ga", 0.6667, 0.1667, 0.4353], ["Ga", 0.8333, 0.5, 0.4353], ["Ga", 0.0, 0.8333, 0.4353], ["Ga", 1.0, 0.3333, 0.4353], ["N", 0.0, 0.5, 0.4216], ["N", 0.1667, 0.8333, 0.4216], ["N", 0.0, 0.0, 0.4216], ["N", 0.1667, 0.3333, 0.4216], ["N", 0.3333, 0.6667, 0.4216], ["N", 0.3333, 0.1667, 0.4216], ["N", 0.5, 0.5, 0.4216], ["N", 0.6667, 0.8333, 0.4216], ["N", 0.5, 0.0, 0.4216], ["N", 0.6667, 0.3333, 0.4216], ["N", 0.8333, 0.6667, 0.4216], ["N", 0.8333, 0.1667, 0.4216], ["Ga", 0.0, 0.5, 0.3795], ["Ga", 0.1667, 0.8333, 0.3795], ["Ga", 0.0, 0.0, 0.3795], ["Ga", 0.1667, 0.3333, 0.3795], ["Ga", 0.3333, 0.6667, 0.3795], ["Ga", 0.3333, 0.1667, 0.3795], ["Ga", 0.5, 0.5, 0.3795], ["Ga", 0.6667, 0.8333, 0.3795], ["Ga", 0.5, 0.0, 0.3795], ["Ga", 0.6667, 0.3333, 0.3795], ["Ga", 0.8333, 0.6667, 0.3795], ["Ga", 0.8333, 0.1667, 0.3795], ["N", 0.1667, 0.6667, 0.3658], ["N", 0.3333, 1.0, 0.3658], ["N", 0.1667, 0.1667, 0.3658], ["N", 0.3333, 0.5, 0.3658], ["N", 0.5, 0.8333, 0.3658], ["N", 0.5, 0.3333, 0.3658], ["N", 0.6667, 0.6667, 0.3658], ["N", 0.8333, 1.0, 0.3658], ["N", 0.6667, 0.1667, 0.3658], ["N", 0.8333, 0.5, 0.3658], ["N", 0.0, 0.8333, 0.3658], ["N", 1.0, 0.3333, 0.3658], ["H", 0.3333, 1.0, 0.3439], ["H", 0.1667, 0.1667, 0.3439], ["H", 0.3333, 0.5, 0.3439], ["H", 0.5, 0.8333, 0.3439], ["H", 0.6667, 0.6667, 0.3439], ["H", 0.6667, 0.1667, 0.3439], ["H", 0.8333, 0.5, 0.3439], ["H", 0.0, 0.8333, 0.3439], ["H", 1.0, 0.3333, 0.3439], ["Ga", 0.9937, 0.4977, 0.0005], ["Ga", 0.1613, 0.8352, 0.0008], ["Ga", 0.9946, 0.0007, 0.0009], ["Ga", 0.161, 0.3317, 0.9992], ["Ga", 0.3245, 0.6639, 0.0007], ["Ga", 0.327, 0.1635, 0.9982], ["Ga", 0.4942, 0.4985, 0.9978], ["Ga", 0.6595, 0.8303, 0.0002], ["Ga", 0.4993, 0.0014, 0.0011], ["Ga", 0.6595, 0.3332, 0.0009], ["Ga", 0.8296, 0.6683, 0.9996], ["Ga", 0.8281, 0.1683, 0.0014], ["N", 0.1598, 0.6662, 0.0135], ["N", 0.3308, 0.0012, 0.0135], ["N", 0.1646, 0.1677, 0.0135], ["N", 0.3286, 0.4986, 0.0126], ["N", 0.4927, 0.8292, 0.0143], ["N", 0.4916, 0.3317, 0.0127], ["N", 0.6595, 0.6631, 0.0135], ["N", 0.8262, 0.9989, 0.0135], ["N", 0.6635, 0.1696, 0.0148], ["N", 0.8281, 0.5001, 0.0136], ["N", 0.9946, 0.8345, 0.0144], ["N", 0.9982, 0.3343, 0.0144], ["Ga", 0.1658, 0.6667, 0.0558], ["Ga", 0.3332, 0.0007, 0.0555], ["Ga", 0.1671, 0.1673, 0.0555], ["Ga", 0.3332, 0.4996, 0.0552], ["Ga", 0.4992, 0.8326, 0.0559], ["Ga", 0.4983, 0.3331, 0.0552], ["Ga", 0.6655, 0.6657, 0.0553], ["Ga", 0.8322, 0.9996, 0.0557], ["Ga", 0.6664, 0.1672, 0.0562], ["Ga", 0.8327, 0.5003, 0.0556], ["Ga", 0.9989, 0.8332, 0.0559], ["Ga", 0.0005, 0.3338, 0.0559], ["N", 0.0, 0.5, 0.0695], ["N", 0.1667, 0.8333, 0.0695], ["N", 0.0, 0.0, 0.0695], ["N", 0.1667, 0.3333, 0.0695], ["N", 0.3333, 0.6667, 0.0695], ["N", 0.3333, 0.1667, 0.0695], ["N", 0.5, 0.5, 0.0695], ["N", 0.6667, 0.8333, 0.0695], ["N", 0.5, 0.0, 0.0695], ["N", 0.6667, 0.3333, 0.0695], ["N", 0.8333, 0.6667, 0.0695], ["N", 0.8333, 0.1667, 0.0695], ["Ga", 0.0, 0.5, 0.1116], ["Ga", 0.1667, 0.8333, 0.1116], ["Ga", 0.0, 0.0, 0.1116], ["Ga", 0.1667, 0.3333, 0.1116], ["Ga", 0.3333, 0.6667, 0.1116], ["Ga", 0.3333, 0.1667, 0.1116], ["Ga", 0.5, 0.5, 0.1116], ["Ga", 0.6667, 0.8333, 0.1116], ["Ga", 0.5, 0.0, 0.1116], ["Ga", 0.6667, 0.3333, 0.1116], ["Ga", 0.8333, 0.6667, 0.1116], ["Ga", 0.8333, 0.1667, 0.1116], ["N", 0.1667, 0.6667, 0.1253], ["N", 0.3333, 1.0, 0.1253], ["N", 0.1667, 0.1667, 0.1253], ["N", 0.3333, 0.5, 0.1253], ["N", 0.5, 0.8333, 0.1253], ["N", 0.5, 0.3333, 0.1253], ["N", 0.6667, 0.6667, 0.1253], ["N", 0.8333, 1.0, 0.1253], ["N", 0.6667, 0.1667, 0.1253], ["N", 0.8333, 0.5, 0.1253], ["N", 0.0, 0.8333, 0.1253], ["N", 1.0, 0.3333, 0.1253], ["Ga", 0.1667, 0.6667, 0.1674], ["Ga", 0.3333, 1.0, 0.1674], ["Ga", 0.1667, 0.1667, 0.1674], ["Ga", 0.3333, 0.5, 0.1674], ["Ga", 0.5, 0.8333, 0.1674], ["Ga", 0.5, 0.3333, 0.1674], ["Ga", 0.6667, 0.6667, 0.1674], ["Ga", 0.8333, 1.0, 0.1674], ["Ga", 0.6667, 0.1667, 0.1674], ["Ga", 0.8333, 0.5, 0.1674], ["Ga", 0.0, 0.8333, 0.1674], ["Ga", 1.0, 0.3333, 0.1674], ["N", 0.0, 0.5, 0.1811], ["N", 0.1667, 0.8333, 0.1811], ["N", 0.0, 0.0, 0.1811], ["N", 0.1667, 0.3333, 0.1811], ["N", 0.3333, 0.6667, 0.1811], ["N", 0.3333, 0.1667, 0.1811], ["N", 0.5, 0.5, 0.1811], ["N", 0.6667, 0.8333, 0.1811], ["N", 0.5, 0.0, 0.1811], ["N", 0.6667, 0.3333, 0.1811], ["N", 0.8333, 0.6667, 0.1811], ["N", 0.8333, 0.1667, 0.1811], ["Ga", 0.0, 0.5, 0.2232], ["Ga", 0.1667, 0.8333, 0.2232], ["Ga", 0.0, 0.0, 0.2232], ["Ga", 0.1667, 0.3333, 0.2232], ["Ga", 0.3333, 0.6667, 0.2232], ["Ga", 0.3333, 0.1667, 0.2232], ["Ga", 0.5, 0.5, 0.2232], ["Ga", 0.6667, 0.8333, 0.2232], ["Ga", 0.5, 0.0, 0.2232], ["Ga", 0.6667, 0.3333, 0.2232], ["Ga", 0.8333, 0.6667, 0.2232], ["Ga", 0.8333, 0.1667, 0.2232], ["N", 0.1667, 0.6667, 0.2369], ["N", 0.3333, 1.0, 0.2369], ["N", 0.1667, 0.1667, 0.2369], ["N", 0.3333, 0.5, 0.2369], ["N", 0.5, 0.8333, 0.2369], ["N", 0.5, 0.3333, 0.2369], ["N", 0.6667, 0.6667, 0.2369], ["N", 0.8333, 1.0, 0.2369], ["N", 0.6667, 0.1667, 0.2369], ["N", 0.8333, 0.5, 0.2369], ["N", 0.0, 0.8333, 0.2369], ["N", 1.0, 0.3333, 0.2369], ["H", 0.3333, 1.0, 0.2588], ["H", 0.1667, 0.1667, 0.2588], ["H", 0.3333, 0.5, 0.2588], ["H", 0.5, 0.8333, 0.2588], ["H", 0.6667, 0.6667, 0.2588], ["H", 0.6667, 0.1667, 0.2588], ["H", 0.8333, 0.5, 0.2588], ["H", 0.0, 0.8333, 0.2588], ["H", 1.0, 0.3333, 0.2588], ["O", 0.18, 0.8465, 0.641], ["Hf", 0.4455, 0.501, 0.7247], ["O", 0.8628, 0.2401, 0.9101], ["O", 0.3658, 0.7579, 0.8174], ["O", 0.8431, 0.1977, 0.9623], ["O", 0.4955, 0.3167, 0.8043], ["Er", 0.8589, 0.0189, 0.672], ["O", 0.3343, 0.8598, 0.9176], ["O", 0.7989, 0.369, 0.8603], ["O", 0.0075, 0.028, 0.9617], ["Er", 0.9565, 0.4671, 0.794], ["Hf", 0.1528, 0.6682, 0.7368], ["O", 0.3068, 0.6607, 0.9594], ["O", 0.1559, 0.5795, 0.7741], ["O", 0.9452, 0.7955, 0.7065], ["Hf", 0.8222, 0.9206, 0.7695], ["Hf", 0.5607, 0.685, 0.6637], ["O", 0.5705, 0.4335, 0.7437], ["Er", 0.2995, 0.4807, 0.926], ["O", 0.6354, 0.9235, 0.793], ["Hf", 0.7587, 0.5174, 0.8761], ["O", 0.5477, 0.6912, 0.7458], ["O", 0.2289, 0.8388, 0.8601], ["O", 0.3856, 0.6661, 0.6424], ["O", 0.5286, 0.5814, 0.8022], ["O", 0.0466, 0.5352, 0.645], ["O", 0.0286, 0.0407, 0.6437], ["O", 0.2454, 0.0517, 0.8925], ["O", 0.7816, 0.4993, 0.8085], ["O", 0.2063, 0.7392, 0.6915], ["Hf", 0.8013, 0.63, 0.7272], ["O", 0.4852, 0.4877, 0.9568], ["O", 0.345, 0.1825, 0.6426], ["O", 0.7936, 0.72, 0.7647], ["O", 0.5269, 0.0954, 0.8506], ["O", 0.1158, 0.3267, 0.903], ["O", 0.5282, 0.1765, 0.91], ["Hf", 0.2669, 0.6674, 0.8562], ["O", 0.8498, 0.8579, 0.8111], ["Hf", 0.8343, 0.3523, 0.7195], ["Hf", 0.9834, 0.3856, 0.8761], ["O", 0.0512, 0.1183, 0.6996], ["O", 0.4011, 0.5829, 0.8579], ["O", 0.3616, 0.7736, 0.7439], ["Er", 0.3821, 0.6452, 0.7785], ["O", 0.5231, 0.9915, 0.9632], ["Hf", 0.8961, 0.0421, 0.8335], ["O", 0.6791, 0.8461, 0.6923], ["O", 0.9864, 0.2183, 0.8574], ["O", 0.9155, 0.6818, 0.8561], ["Hf", 0.7295, 0.1344, 0.7749], ["Hf", 0.5317, 0.9399, 0.8261], ["O", 0.8175, 0.6785, 0.9608], ["Hf", 0.6542, 0.1518, 0.6671], ["Hf", 0.5942, 0.7486, 0.8735], ["Hf", 0.6375, 0.2784, 0.8275], ["O", 0.4177, 0.6436, 0.6969], ["O", 0.7004, 0.9323, 0.8491], ["Hf", 0.5432, 0.8462, 0.721], ["O", 0.6463, 0.3273, 0.9607], ["Er", 0.2063, 0.52, 0.6717], ["O", 0.7196, 0.9911, 0.7429], ["O", 0.3177, 0.1536, 0.9571], ["Hf", 0.3261, 0.9314, 0.672], ["Hf", 0.1362, 0.9886, 0.936], ["O", 0.5081, 0.9816, 0.6948], ["Hf", 0.6712, 0.6674, 0.9361], ["Hf", 0.0653, 0.8588, 0.8697], ["Hf", 0.494, 0.2486, 0.7636], ["Hf", 0.4663, 0.8249, 0.9411], ["Hf", 0.6711, 0.4551, 0.6655], ["O", 0.916, 0.2956, 0.7552], ["O", 0.3454, 0.3264, 0.9061], ["O", 0.8215, 0.623, 0.6421], ["O", 0.4909, 0.6835, 0.9137], ["O", 0.1457, 0.8434, 0.9617], ["O", 0.8999, 0.498, 0.907], ["O", 0.0846, 0.5119, 0.8399], ["O", 0.7062, 0.8347, 0.6394], ["O", 0.6571, 0.6259, 0.8508], ["O", 0.6637, 0.2395, 0.7479], ["Er", 0.0957, 0.285, 0.7334], ["O", 0.1776, 0.3395, 0.6442], ["O", 0.5449, 0.1058, 0.7955], ["O", 0.6454, 0.4901, 0.9132], ["O", 0.04, 0.8094, 0.911], ["O", 0.2671, 0.2949, 0.8429], ["O", 0.8452, 0.5215, 0.6938], ["O", 0.0484, 0.0159, 0.8522], ["O", 0.7485, 0.7759, 0.9001], ["O", 0.0061, 0.0324, 0.7519], ["O", 0.2393, 0.0312, 0.6903], ["O", 0.0706, 0.4603, 0.7122], ["Hf", 0.204, 0.1933, 0.6672], ["O", 0.0325, 0.0646, 0.9102], ["Hf", 0.4041, 0.0055, 0.8861], ["O", 0.9778, 0.4924, 0.9604], ["Hf", 0.9887, 0.1867, 0.9353], ["O", 0.6781, 0.3136, 0.639], ["O", 0.536, 0.5063, 0.6429], ["O", 0.1726, 0.5747, 0.8954], ["O", 0.6317, 0.8039, 0.9608], ["O", 0.7922, 0.1276, 0.6414], ["Hf", 0.4827, 0.3038, 0.9308], ["Er", 0.1035, 0.6711, 0.93], ["Er", 0.008, 0.6913, 0.6674], ["O", 0.2937, 0.4404, 0.7537], ["O", 0.636, 0.29, 0.6924], ["O", 0.6314, 0.5764, 0.6955], ["O", 0.909, 0.543, 0.7467], ["O", 0.4854, 0.0117, 0.6414], ["O", 0.1512, 0.3323, 0.959], ["O", 0.3092, 0.1407, 0.7469], ["Hf", 0.1687, 0.2018, 0.8782], ["O", 0.4658, 0.8485, 0.8703], ["O", 0.2858, 0.3617, 0.6974], ["Hf", 0.4561, 0.4414, 0.8359], ["O", 0.8181, 0.1934, 0.695], ["Hf", 0.8122, 0.3452, 0.9384], ["Hf", 0.1286, 0.9843, 0.7284], ["Hf", 0.7349, 0.6503, 0.8072], ["O", 0.1342, 0.8297, 0.7471], ["O", 0.5702, 0.3727, 0.8575], ["O", 0.8003, 0.2636, 0.8098], ["O", 0.8969, 0.1019, 0.7937]]}, "definitions": "The barrier for holes is the channel's valence edge less the insulator's, and that for electrons is the insulator's conduction edge less the channel's. By our own rule, the glass's valence edge passes over one filled level for every 20 anions, which in oxides usually puts it 0.2 to 0.7 eV under the highest, and with nitrogen can put it further. Its conduction edge passes over up to as many empty levels that are spread over fewer than ten atoms.", "run_times": ["r²SCAN and HSE06 on the channel's crystal in our DFT code (4 atoms): 11 s on 16 vCPUs (Intel Xeon).", "melt, quench and vibrations of the glass with PET-MAD, 6 runs (87 atoms): 873 to 2,507 s each on 4 vCPUs (AMD EPYC, Intel Xeon).", "r²SCAN relaxation of the glass in our DFT code, 6 runs (87 atoms): 126 to 917 s each on 16 vCPUs (AMD EPYC, Intel Xeon).", "levels of the glass in our DFT code, once with HSE06 and twice with dielectric-dependent PBE0, 6 runs (87 atoms): 383 to 683 s each on 16 vCPUs (Intel Xeon).", "melt and quench of the insulator on the channel with PET-MAD, 10 runs (293 atoms): 620 to 1,708 s each on 16 vCPUs (AMD EPYC, Intel Xeon).", "r²SCAN relaxation of the stack in our DFT code, 10 runs (383 atoms): 606 to 1,293 s each on 16 vCPUs (Intel Xeon)."]}